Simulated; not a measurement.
{"formula": "Ti3TaNi2", "space_group": "P4/mmm", "property": "Bader charges", "method": {"name": "r²SCAN, with Bader's analysis of the density", "program": "our DFT code", "known_error": "In our tests on over 100 crystals, our DFT code's and VASP's mean charges of an element differed by 0.01 e in the median, and by about 0.3 e at most, in perchlorates, where our DFT code's match a calculation with all the electrons."}, "notes": ["Sites are numbered by element in the order of the structure's list, and are given only where an element's atoms differ by 0.05 e or more.", "A Bader charge is not an oxidation state: in a salt it's usually smaller, and in an alloy it also counts how the atoms share the space.", "Our own script averages the atoms' charges, and gives any maximum of the density on a bond between two like atoms of a non-metal or metalloid to those atoms.", "Electrons between the atoms, as in an electride, count as an atom's unless the density has a maximum there.", "The values leave out spin–orbit coupling."], "structure": {"cell": {"a": 2.955, "c": 10.167}, "sites": [["Ti", "1a", 0, 0, 0], ["Ti", "2g", 0, 0, 0.3028], ["Ta", "1d", 0.5, 0.5, 0.5], ["Ni", "2h", 0.5, 0.5, 0.1469]], "relaxed_in": "r²SCAN", "starting_structure": "a calculated one from the Alexandria database"}, "values": {"mean_charges_e": {"Ti": 1.2, "Ta": -0.91, "Ni": -1.34}, "charges_of_unlike_sites_e": {"Ti1": 1.35, "Ti2": 1.12}, "mean_basin_volumes_Å3": {"Ti": 10.7, "Ta": 22.9, "Ni": 16.9}}, "ground_state": {"method": "r²SCAN", "program": "our DFT code", "energy_above_hull_meV_per_atom": 60, "magnetic_order": "none"}, "run_times": {"this_property": ["Our DFT code, r²SCAN single point with Bader charges (6 atoms, 972 k-points): 23 s on 4 vCPUs (Intel Xeon)."]}}